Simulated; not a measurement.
{"formula": "GdVO4", "space_group": "I4_1/a", "property": "electric field gradients and quadrupole couplings", "method": {"name": "r²SCAN", "program": "dft", "known_error": "In our tests on 74 crystals, none a known magnet or with a U, 83 quadrupole couplings lay typically 10% from the measured ones, but small ones can be far off, and in four salts with nearly degenerate d orbitals Fe's Mössbauer splittings were mostly 1.6 to 3 times too large."}, "notes": ["The gradients are for atoms at rest. Vzz is the tensor's principal value of largest size. A coupling is the size of eQVzz/h, for the isotope's tabulated quadrupole moment Q (Stone, IAEA, INDC(NDS)-0833, 2021).", "Spin–orbit coupling is left out, which can move the gradients at and beside Gd. In our tests it moved some heavy elements' by next to nothing, and Bi's in Bi₂Se₃ by over half.", "The gradient at Gd is less sure than the known error says: in our tests on three metals, Gd's was 0.4 to 1.6 times the measured one.", "The gradients are those of the magnetic state, whose order, uneven filling of the orbitals or slight distortion can give a site a gradient or an asymmetry that the structure's symmetry forbids. Where it makes a site's atoms differ, the largest is given. An NQR line leaves out the hyperfine field of that order, which would split it.", "The remaining notes are on the crystal's structure and ground state.", "In a wide-gap oxide of Ti, V, Nb, Ta, Mo or W, the gap in r²SCAN is typically 0 to 15% below the measured edge of absorption, by our tests.", "r²SCAN can choose the wrong magnetic order, or give one to a crystal that really has none."], "values": {"sites": {"Gd": {"Vzz_1e21_V_per_m2": -7.85, "asymmetry": 0.0, "isotope": "155Gd", "quadrupole_coupling_size_MHz": 241, "highest_NQR_line_MHz": 120}, "V": {"Vzz_1e21_V_per_m2": 4.63, "asymmetry": 0.0, "Vzz_axis": "along c", "isotope": "51V", "quadrupole_coupling_size_MHz": 5.82, "highest_NQR_line_MHz": 1.25}, "O": {"Vzz_1e21_V_per_m2": 2.99, "asymmetry": 0.6, "isotope": "17O", "quadrupole_coupling_size_MHz": 1.85, "highest_NQR_line_MHz": 0.523}}}, "structure": {"origin_choice": 2, "cell": {"a": 5.071, "c": 11.372}, "sites": [["Gd", "4a", 0, 0.25, 0.125], ["V", "4b", 0, 0.25, 0.625], ["O", "16f", 0.1408, 0.0016, 0.2952]], "relaxed_in": "r²SCAN", "starting_structure": "a guess, made by putting other elements into a known structure and scaling its cell"}, "ground_state": {"method": "r²SCAN", "program": "dft", "energy_above_hull_meV_per_atom": 22, "magnetic_order": "antiferromagnetic"}, "notes_on_the_results": {"notes": ["By Löwdin's projections, V's d orbitals hold 3.23 electrons, and dxy + dx²−y² − (dxz + dyz)/2 − dz² is +0.07, with z along the axis of Vzz. These counts move charge from anions to cations, so they compare only between sites with like neighbours, and to about 0.03 electron. A positive imbalance makes Vzz more positive, but uneven p orbitals, which aren't counted, often outweigh it.", "The remaining notes are on the crystal's structure and ground state.", "The crystal's relaxation began in space group C2/c with 12 atoms in the primitive cell, and ended within 0.03 Å of the higher symmetry of space group I4_1/a.", "The crystal lies 22 meV per atom above another structure of this formula, a measured one (COD 1527824) in space group I4_1/amd."]}, "run_times": {"this_property": ["r²SCAN single point with electric field gradients (12 atoms, 256 k-points, spin-polarised): 64 s on 4 vCPUs (AMD EPYC).", "r²SCAN single point (12 atoms, 256 k-points, spin-polarised): 75 s on 4 vCPUs (AMD EPYC).", "Together these used 9.3 vCPU-minutes."]}}